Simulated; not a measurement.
{"material": "amorphous B₀.₉Si₀.₁O₁.₅₅ on 4H-SiC", "family": "amorphous insulators on GaN and silicon carbide", "design": {"channel": "4H-SiC", "host": "B", "guest": "Si", "share": 0.1, "nitrogen": 0}, "what": "one periodic stack of amorphous B₀.₉Si₀.₁O₁.₅₅ and 4H-SiC(0001), with two interfaces", "formula": "B42C120H24O85Si125", "method": "Quenched from the melt with the learned potential PET-MAD, and partly relaxed in r²SCAN with the channel's inner planes held. The barriers use this stack's line-up, HSE06 edges for the channel, and dielectric-dependent PBE0 edges for the vibrating glass. The channel is two mirrored halves, whose backs are capped with hydrogen and face each other across a gap.", "check_against_measurements": {"summary": "Barriers for holes were compared with 18 photoemission values from three groups, mostly of simple oxides on GaN. A change of insulator within one group's values was 0.63 eV off, against 1.03 eV for predicting no change, but among the metal oxides alone it was hardly better than predicting no change. Barriers for electrons failed the same check (1.6 eV off, no better than no change), and oxynitrides, the interface's own dipole and the other properties are unchecked.", "properties": {"barrier for holes": {"bar": "missed, with an error in a change of 0.63 eV, where 0.5 was allowed and predicting no change gives 1.03", "least_change_taken_as_resolved": "0.65 eV"}}, "failed": {"barrier for electrons": "an error in a change of 1.63 eV, against a bar of 0.50 and 1.60 for predicting no change"}}, "known_limit": "Against 12 measured cases on GaN and SiC, ten of this method's conduction edges were within about 0.8 eV, as often high as low. MgO's was about 3 eV too low, and that of an oxide of Al and Ti 1.5 eV too high. So a change in the barrier for electrons between insulators was no better than predicting none.", "caveats": ["By our own rule, a cell is partly crystallised if its cations' strongest Bragg peak is over half a perfect crystal's. Glassy ones have 0.15 to 0.4 of it, and some lie between.", "The hybrid's gaps of these glasses can miss those of real films by about 2 eV either way. Silica's is 9.9 eV against a measured 8.9 (Afanas'ev and Stesmans, 2000), and MgO's barriers on GaN are 2.3 eV for holes and 0.1 for electrons, against a measured 1.2 and 2.8 (Supardan and colleagues, 2019)."], "quench_ps": 13.8, "partly_crystallised": false, "strongest_bragg_peak_of_the_cations": 0.149, "barriers_ev": {"electrons": 3.723, "holes": 3.792}, "r2scan_gap_at_one_k_point_ev": 3.037, "largest_force_left_ev_angstrom": 0.117, "structure_from_learned_potential": {"lattice_angstrom": [[9.228, 5.328, 0.0], [-9.228, 5.328, 0.0], [0.0, 0.0, 47.115]], "sites_fractional": [["Si", 0.0039, 0.5005, 0.5798], ["Si", 0.1627, 0.8311, 0.5819], ["Si", 0.0037, 0.001, 0.5812], ["Si", 0.1649, 0.3319, 0.581], ["Si", 0.3272, 0.6638, 0.5802], ["Si", 0.3278, 0.1634, 0.5814], ["Si", 0.4986, 0.5065, 0.5832], ["Si", 0.665, 0.8325, 0.5819], ["Si", 0.4986, 0.0015, 0.5821], ["Si", 0.6687, 0.3339, 0.5819], ["Si", 0.8313, 0.6647, 0.5813], ["Si", 0.834, 0.1682, 0.5821], ["C", 0.1655, 0.6688, 0.5668], ["C", 0.3307, 0.9981, 0.5686], ["C", 0.1659, 0.1675, 0.567], ["C", 0.3315, 0.499, 0.5682], ["C", 0.4976, 0.8327, 0.569], ["C", 0.4988, 0.3349, 0.5707], ["C", 0.6657, 0.6666, 0.5682], ["C", 0.8335, 0.9999, 0.5696], ["C", 0.6663, 0.1662, 0.5685], ["C", 0.8346, 0.4995, 0.5682], ["C", 0.9979, 0.8319, 0.5683], ["C", 0.9992, 0.332, 0.5676], ["Si", 0.1665, 0.6675, 0.5275], ["Si", 0.3327, 0.9994, 0.5284], ["Si", 0.1665, 0.167, 0.5277], ["Si", 0.3332, 0.4996, 0.5282], ["Si", 0.4995, 0.8333, 0.5285], ["Si", 0.4997, 0.334, 0.5291], ["Si", 0.6663, 0.6665, 0.5283], ["Si", 0.8333, 1.0, 0.5287], ["Si", 0.6666, 0.1666, 0.5284], ["Si", 0.8335, 0.4998, 0.5281], ["Si", 0.9996, 0.833, 0.5282], ["Si", 0.9997, 0.3328, 0.5279], ["C", 0.1667, 0.5, 0.515], ["C", 0.3333, 0.8333, 0.515], ["C", 0.1667, 1.0, 0.515], ["C", 0.3333, 0.3333, 0.515], ["C", 0.5, 0.6667, 0.515], ["C", 0.5, 0.1667, 0.515], ["C", 0.6667, 0.5, 0.515], ["C", 0.8333, 0.8333, 0.515], ["C", 0.6667, 1.0, 0.515], ["C", 0.8333, 0.3333, 0.515], ["C", 0.0, 0.6667, 0.515], ["C", 0.0, 0.1667, 0.515], ["Si", 0.1667, 0.5, 0.4748], ["Si", 0.3333, 0.8333, 0.4748], ["Si", 0.1667, 1.0, 0.4748], ["Si", 0.3333, 0.3333, 0.4748], ["Si", 0.5, 0.6667, 0.4748], ["Si", 0.5, 0.1667, 0.4748], ["Si", 0.6667, 0.5, 0.4748], ["Si", 0.8333, 0.8333, 0.4748], ["Si", 0.6667, 1.0, 0.4748], ["Si", 0.8333, 0.3333, 0.4748], ["Si", 0.0, 0.6667, 0.4748], ["Si", 0.0, 0.1667, 0.4748], ["C", 0.1667, 0.6667, 0.4614], ["C", 0.3333, 0.0, 0.4614], ["C", 0.1667, 0.1667, 0.4614], ["C", 0.3333, 0.5, 0.4614], ["C", 0.5, 0.8333, 0.4614], ["C", 0.5, 0.3333, 0.4614], ["C", 0.6667, 0.6667, 0.4614], ["C", 0.8333, 0.0, 0.4614], ["C", 0.6667, 0.1667, 0.4614], ["C", 0.8333, 0.5, 0.4614], ["C", 0.0, 0.8333, 0.4614], ["C", 0.0, 0.3333, 0.4614], ["Si", 0.1667, 0.6667, 0.4213], ["Si", 0.3333, 0.0, 0.4213], ["Si", 0.1667, 0.1667, 0.4213], ["Si", 0.3333, 0.5, 0.4213], ["Si", 0.5, 0.8333, 0.4213], ["Si", 0.5, 0.3333, 0.4213], ["Si", 0.6667, 0.6667, 0.4213], ["Si", 0.8333, 0.0, 0.4213], ["Si", 0.6667, 0.1667, 0.4213], ["Si", 0.8333, 0.5, 0.4213], ["Si", 0.0, 0.8333, 0.4213], ["Si", 0.0, 0.3333, 0.4213], ["C", 1.0, 0.5, 0.4081], ["C", 0.1667, 0.8333, 0.4081], ["C", 0.0, 0.0, 0.4081], ["C", 0.1667, 0.3333, 0.4081], ["C", 0.3333, 0.6667, 0.4081], ["C", 0.3333, 0.1667, 0.4081], ["C", 0.5, 0.5, 0.4081], ["C", 0.6667, 0.8333, 0.4081], ["C", 0.5, 1.0, 0.4081], ["C", 0.6667, 0.3333, 0.4081], ["C", 0.8333, 0.6667, 0.4081], ["C", 0.8333, 0.1667, 0.4081], ["Si", 1.0, 0.5, 0.3679], ["Si", 0.1667, 0.8333, 0.3679], ["Si", 0.0, 0.0, 0.3679], ["Si", 0.1667, 0.3333, 0.3679], ["Si", 0.3333, 0.6667, 0.3679], ["Si", 0.3333, 0.1667, 0.3679], ["Si", 0.5, 0.5, 0.3679], ["Si", 0.6667, 0.8333, 0.3679], ["Si", 0.5, 1.0, 0.3679], ["Si", 0.6667, 0.3333, 0.3679], ["Si", 0.8333, 0.6667, 0.3679], ["Si", 0.8333, 0.1667, 0.3679], ["C", 0.1667, 0.6667, 0.3545], ["C", 0.3333, 0.0, 0.3545], ["C", 0.1667, 0.1667, 0.3545], ["C", 0.3333, 0.5, 0.3545], ["C", 0.5, 0.8333, 0.3545], ["C", 0.5, 0.3333, 0.3545], ["C", 0.6667, 0.6667, 0.3545], ["C", 0.8333, 0.0, 0.3545], ["C", 0.6667, 0.1667, 0.3545], ["C", 0.8333, 0.5, 0.3545], ["C", 0.0, 0.8333, 0.3545], ["C", 0.0, 0.3333, 0.3545], ["H", 0.1667, 0.6667, 0.3318], ["H", 0.3333, 0.0, 0.3318], ["H", 0.1667, 0.1667, 0.3318], ["H", 0.3333, 0.5, 0.3318], ["H", 0.5, 0.8333, 0.3318], ["H", 0.5, 0.3333, 0.3318], ["H", 0.6667, 0.6667, 0.3318], ["H", 0.8333, 0.0, 0.3318], ["H", 0.6667, 0.1667, 0.3318], ["H", 0.8333, 0.5, 0.3318], ["H", 0.0, 0.8333, 0.3318], ["H", 0.0, 0.3333, 0.3318], ["Si", 0.0022, 0.507, 0.9987], ["Si", 0.1738, 0.8413, 0.0009], ["Si", 0.9995, 0.9983, 0.9993], ["Si", 0.1675, 0.3318, 1.0], ["Si", 0.3396, 0.6705, 0.0007], ["Si", 0.3391, 0.1733, 0.0007], ["Si", 0.5008, 0.4947, 0.9994], ["Si", 0.6599, 0.8328, 0.9992], ["Si", 0.4951, 0.001, 0.0021], ["Si", 0.6689, 0.3349, 0.0025], ["Si", 0.8374, 0.6761, 0.9988], ["Si", 0.8263, 0.1716, 0.998], ["C", 0.1703, 0.6698, 0.0125], ["C", 0.334, 0.006, 0.015], ["C", 0.1665, 0.1656, 0.013], ["C", 0.3349, 0.4998, 0.0126], ["C", 0.5004, 0.8366, 0.0147], ["C", 0.5033, 0.3356, 0.015], ["C", 0.6658, 0.6678, 0.0119], ["C", 0.8312, 0.0029, 0.0107], ["C", 0.6647, 0.1662, 0.0144], ["C", 0.8362, 0.5066, 0.0126], ["C", 0.0035, 0.8358, 0.0136], ["C", 0.9989, 0.3357, 0.0113], ["Si", 0.167, 0.6669, 0.0532], ["Si", 0.3333, 0.0013, 0.0543], ["Si", 0.1664, 0.1658, 0.0533], ["Si", 0.3338, 0.4999, 0.0532], ["Si", 0.5003, 0.8339, 0.054], ["Si", 0.5004, 0.3338, 0.0542], ["Si", 0.6664, 0.6666, 0.0528], ["Si", 0.8327, 0.0008, 0.0524], ["Si", 0.6664, 0.1661, 0.054], ["Si", 0.8343, 0.502, 0.0532], ["Si", 0.0007, 0.8337, 0.0535], ["Si", 0.9995, 0.3336, 0.0526], ["C", 0.1667, 0.5, 0.0667], ["C", 0.3333, 0.8333, 0.0667], ["C", 0.1667, 1.0, 0.0667], ["C", 0.3333, 0.3333, 0.0667], ["C", 0.5, 0.6667, 0.0667], ["C", 0.5, 0.1667, 0.0667], ["C", 0.6667, 0.5, 0.0667], ["C", 0.8333, 0.8333, 0.0667], ["C", 0.6667, 1.0, 0.0667], ["C", 0.8333, 0.3333, 0.0667], ["C", 0.0, 0.6667, 0.0667], ["C", 0.0, 0.1667, 0.0667], ["Si", 0.1667, 0.5, 0.1069], ["Si", 0.3333, 0.8333, 0.1069], ["Si", 0.1667, 1.0, 0.1069], ["Si", 0.3333, 0.3333, 0.1069], ["Si", 0.5, 0.6667, 0.1069], ["Si", 0.5, 0.1667, 0.1069], ["Si", 0.6667, 0.5, 0.1069], ["Si", 0.8333, 0.8333, 0.1069], ["Si", 0.6667, 1.0, 0.1069], ["Si", 0.8333, 0.3333, 0.1069], ["Si", 0.0, 0.6667, 0.1069], ["Si", 0.0, 0.1667, 0.1069], ["C", 0.1667, 0.6667, 0.1203], ["C", 0.3333, 0.0, 0.1203], ["C", 0.1667, 0.1667, 0.1203], ["C", 0.3333, 0.5, 0.1203], ["C", 0.5, 0.8333, 0.1203], ["C", 0.5, 0.3333, 0.1203], ["C", 0.6667, 0.6667, 0.1203], ["C", 0.8333, 0.0, 0.1203], ["C", 0.6667, 0.1667, 0.1203], ["C", 0.8333, 0.5, 0.1203], ["C", 0.0, 0.8333, 0.1203], ["C", 0.0, 0.3333, 0.1203], ["Si", 0.1667, 0.6667, 0.1603], ["Si", 0.3333, 0.0, 0.1603], ["Si", 0.1667, 0.1667, 0.1603], ["Si", 0.3333, 0.5, 0.1603], ["Si", 0.5, 0.8333, 0.1603], ["Si", 0.5, 0.3333, 0.1603], ["Si", 0.6667, 0.6667, 0.1603], ["Si", 0.8333, 0.0, 0.1603], ["Si", 0.6667, 0.1667, 0.1603], ["Si", 0.8333, 0.5, 0.1603], ["Si", 0.0, 0.8333, 0.1603], ["Si", 0.0, 0.3333, 0.1603], ["C", 1.0, 0.5, 0.1736], ["C", 0.1667, 0.8333, 0.1736], ["C", 0.0, 0.0, 0.1736], ["C", 0.1667, 0.3333, 0.1736], ["C", 0.3333, 0.6667, 0.1736], ["C", 0.3333, 0.1667, 0.1736], ["C", 0.5, 0.5, 0.1736], ["C", 0.6667, 0.8333, 0.1736], ["C", 0.5, 1.0, 0.1736], ["C", 0.6667, 0.3333, 0.1736], ["C", 0.8333, 0.6667, 0.1736], ["C", 0.8333, 0.1667, 0.1736], ["Si", 1.0, 0.5, 0.2138], ["Si", 0.1667, 0.8333, 0.2138], ["Si", 0.0, 0.0, 0.2138], ["Si", 0.1667, 0.3333, 0.2138], ["Si", 0.3333, 0.6667, 0.2138], ["Si", 0.3333, 0.1667, 0.2138], ["Si", 0.5, 0.5, 0.2138], ["Si", 0.6667, 0.8333, 0.2138], ["Si", 0.5, 1.0, 0.2138], ["Si", 0.6667, 0.3333, 0.2138], ["Si", 0.8333, 0.6667, 0.2138], ["Si", 0.8333, 0.1667, 0.2138], ["C", 0.1667, 0.6667, 0.2271], ["C", 0.3333, 0.0, 0.2271], ["C", 0.1667, 0.1667, 0.2271], ["C", 0.3333, 0.5, 0.2271], ["C", 0.5, 0.8333, 0.2271], ["C", 0.5, 0.3333, 0.2271], ["C", 0.6667, 0.6667, 0.2271], ["C", 0.8333, 0.0, 0.2271], ["C", 0.6667, 0.1667, 0.2271], ["C", 0.8333, 0.5, 0.2271], ["C", 0.0, 0.8333, 0.2271], ["C", 0.0, 0.3333, 0.2271], ["H", 0.1667, 0.6667, 0.2499], ["H", 0.3333, 0.0, 0.2499], ["H", 0.1667, 0.1667, 0.2499], ["H", 0.3333, 0.5, 0.2499], ["H", 0.5, 0.8333, 0.2499], ["H", 0.5, 0.3333, 0.2499], ["H", 0.6667, 0.6667, 0.2499], ["H", 0.8333, 0.0, 0.2499], ["H", 0.6667, 0.1667, 0.2499], ["H", 0.8333, 0.5, 0.2499], ["H", 0.0, 0.8333, 0.2499], ["H", 0.0, 0.3333, 0.2499], ["O", 0.3681, 0.0045, 0.834], ["B", 0.1654, 0.6021, 0.627], ["B", 0.4448, 0.1577, 0.6826], ["O", 0.2969, 0.647, 0.6147], ["B", 0.9192, 0.975, 0.7146], ["B", 0.7135, 0.2436, 0.9515], ["O", 0.4373, 0.2811, 0.6857], ["O", 0.3668, 0.4625, 0.693], ["O", 0.2656, 0.5229, 0.7339], ["B", 0.4968, 0.7682, 0.9512], ["B", 0.5963, 0.2883, 0.9111], ["O", 0.0262, 0.7863, 0.6607], ["O", 0.6293, 0.8196, 0.9645], ["O", 0.4988, 0.0126, 0.6161], ["O", 0.6744, 0.2308, 0.9238], ["O", 0.9729, 0.9684, 0.7408], ["O", 0.8346, 0.0378, 0.7113], ["O", 0.8277, 0.6575, 0.6156], ["O", 0.3681, 0.689, 0.9663], ["B", 0.9118, 0.8423, 0.95], ["B", 0.1436, 0.3411, 0.94], ["O", 0.1279, 0.5001, 0.8737], ["B", 0.9639, 0.1867, 0.8271], ["B", 0.1675, 0.1073, 0.6281], ["O", 0.2053, 0.8641, 0.9665], ["O", 0.4787, 0.7074, 0.6611], ["O", 0.7743, 0.4994, 0.6552], ["O", 0.99, 0.1086, 0.8472], ["B", 0.2634, 0.6199, 0.8731], ["O", 0.1044, 0.241, 0.9191], ["B", 0.7451, 0.1748, 0.8032], ["O", 0.0713, 0.3079, 0.8142], ["O", 0.527, 0.676, 0.8176], ["O", 0.5036, 0.8618, 0.8397], ["B", 0.9365, 0.9508, 0.9018], ["O", 0.2376, 0.249, 0.7919], ["B", 0.9745, 0.1922, 0.9042], ["O", 0.985, 0.9728, 0.9648], ["O", 0.47, 0.9902, 0.9674], ["O", 0.995, 0.5217, 0.9641], ["B", 0.8823, 0.2495, 0.642], ["O", 0.035, 0.0155, 0.6155], ["Si", 0.3302, 0.8968, 0.713], ["Si", 0.4612, 0.9472, 0.8166], ["B", 0.3752, 0.8107, 0.912], ["O", 0.8046, 0.2963, 0.7863], ["O", 0.4961, 0.4595, 0.9651], ["B", 0.6404, 0.3778, 0.8578], ["O", 0.3663, 0.8872, 0.7459], ["O", 0.1577, 0.6666, 0.6516], ["O", 0.5218, 0.5361, 0.7786], ["O", 0.7348, 0.628, 0.7517], ["O", 0.1605, 0.8445, 0.7091], ["O", 0.8438, 0.1768, 0.6164], ["O", 0.7984, 0.1899, 0.9634], ["B", 0.4644, 0.7188, 0.8381], ["B", 0.1562, 0.1021, 0.7922], ["O", 0.7979, 0.2945, 0.6549], ["O", 0.5528, 0.3759, 0.835], ["B", 0.0421, 0.5053, 0.9381], ["O", 0.8511, 0.7105, 0.9645], ["O", 0.2, 0.0803, 0.8456], ["O", 0.2222, 0.0233, 0.7982], ["B", 0.3042, 0.7881, 0.7671], ["O", 0.173, 0.3094, 0.9661], ["B", 0.8128, 0.5841, 0.7355], ["O", 0.186, 0.6528, 0.7622], ["O", 0.1633, 0.1784, 0.6522], ["O", 0.7327, 0.5461, 0.799], ["B", 0.111, 0.2636, 0.6417], ["B", 0.4494, 0.5629, 0.7994], ["O", 0.7736, 0.2036, 0.7325], ["O", 0.6822, 0.3401, 0.616], ["O", 0.4846, 0.7909, 0.9232], ["B", 0.6906, 0.4735, 0.8237], ["O", 0.3622, 0.616, 0.8554], ["B", 0.7698, 0.6113, 0.6422], ["O", 0.2806, 0.2963, 0.7248], ["B", 0.7512, 0.3775, 0.6417], ["B", 0.1097, 0.7592, 0.6433], ["O", 0.8866, 0.6595, 0.7119], ["B", 0.4667, 0.8186, 0.6723], ["B", 0.1582, 0.5282, 0.749], ["O", 0.7774, 0.4752, 0.8464], ["O", 0.9018, 0.8438, 0.9216], ["B", 0.2022, 0.3471, 0.8024], ["O", 0.6545, 0.8238, 0.6164], ["O", 0.2974, 0.1451, 0.6157], ["O", 0.022, 0.9577, 0.8797], ["O", 0.9379, 0.2876, 0.8933], ["O", 0.1622, 0.3298, 0.6156], ["O", 0.0066, 0.2762, 0.6556], ["O", 0.8217, 0.1446, 0.8225], ["B", 0.6624, 0.5689, 0.7767], ["O", 0.3376, 0.9031, 0.9247], ["O", 0.9543, 0.9185, 0.6927], ["B", 0.2941, 0.4332, 0.719], ["O", 0.6711, 0.3227, 0.9681], ["O", 0.1508, 0.4713, 0.9359], ["O", 0.0328, 0.5098, 0.6143], ["O", 0.3759, 0.7968, 0.6945], ["O", 0.0243, 0.4082, 0.7498], ["O", 0.4792, 0.1348, 0.6559], ["B", 0.3379, 0.9226, 0.953], ["B", 0.0186, 0.4368, 0.8928], ["O", 0.2953, 0.7373, 0.8895], ["O", 0.6054, 0.3051, 0.8823], ["Si", 0.8513, 0.3437, 0.7538], ["O", 0.4189, 0.0662, 0.7046], ["O", 0.0081, 0.034, 0.7887], ["O", 0.5, 0.5396, 0.6176], ["O", 0.3571, 0.8238, 0.7939], ["O", 0.368, 0.1975, 0.9662], ["O", 0.8399, 0.0674, 0.7615], ["O", 0.8855, 0.0465, 0.9034], ["O", 0.5083, 0.3261, 0.9255], ["Si", 0.0063, 0.7992, 0.6949], ["B", 0.0698, 0.0501, 0.8567], ["O", 0.598, 0.0836, 0.8018], ["B", 0.4625, 0.3272, 0.9525], ["B", 0.3645, 0.3336, 0.6997], ["B", 0.8117, 0.1007, 0.7345], ["O", 0.3015, 0.4907, 0.8008], ["O", 0.5482, 0.9553, 0.6613], ["Si", 0.578, 0.6862, 0.6382], ["B", 0.2653, 0.0362, 0.8262], ["B", 0.5098, 0.0349, 0.6448], ["O", 0.9827, 0.5114, 0.913], ["B", 0.9386, 0.0215, 0.7639], ["O", 0.7006, 0.6719, 0.6558], ["O", 0.8066, 0.4574, 0.7426], ["O", 0.1511, 0.823, 0.6167]]}, "structure_after_r2scan": {"lattice_angstrom": [[9.228, 5.328, 0.0], [-9.228, 5.328, 0.0], [0.0, 0.0, 47.115]], "sites_fractional": [["Si", 0.0045, 0.4998, 0.5799], ["Si", 0.164, 0.8306, 0.582], ["Si", 0.0042, 0.0, 0.5813], ["Si", 0.1652, 0.3311, 0.581], ["Si", 0.3285, 0.663, 0.5799], ["Si", 0.3288, 0.1626, 0.5814], ["Si", 0.4991, 0.5043, 0.5829], ["Si", 0.6643, 0.8306, 0.5822], ["Si", 0.4988, 0.0011, 0.5821], ["Si", 0.6688, 0.3335, 0.5822], ["Si", 0.8331, 0.6652, 0.5813], ["Si", 0.8339, 0.1672, 0.5819], ["C", 0.1661, 0.668, 0.5669], ["C", 0.3313, 0.9976, 0.5687], ["C", 0.1665, 0.167, 0.5671], ["C", 0.3322, 0.498, 0.5681], ["C", 0.4983, 0.8327, 0.5691], ["C", 0.4993, 0.3337, 0.5706], ["C", 0.6665, 0.6658, 0.5683], ["C", 0.8333, 0.9986, 0.5699], ["C", 0.6665, 0.166, 0.5687], ["C", 0.8351, 0.4991, 0.5685], ["C", 0.9991, 0.8316, 0.5684], ["C", 0.9994, 0.3313, 0.5677], ["Si", 0.1665, 0.6674, 0.5276], ["Si", 0.3326, 0.9991, 0.5284], ["Si", 0.1666, 0.1669, 0.5278], ["Si", 0.3332, 0.4992, 0.5282], ["Si", 0.4996, 0.8333, 0.5285], ["Si", 0.4997, 0.3336, 0.5291], ["Si", 0.6665, 0.6664, 0.5284], ["Si", 0.8333, 0.9995, 0.5288], ["Si", 0.6667, 0.1666, 0.5285], ["Si", 0.8337, 0.4997, 0.5283], ["Si", 0.9999, 0.833, 0.5283], ["Si", 0.9997, 0.3326, 0.528], ["C", 0.1667, 0.5, 0.515], ["C", 0.3333, 0.8333, 0.515], ["C", 0.1667, 1.0, 0.515], ["C", 0.3333, 0.3333, 0.515], ["C", 0.5, 0.6667, 0.515], ["C", 0.5, 0.1667, 0.515], ["C", 0.6667, 0.5, 0.515], ["C", 0.8333, 0.8333, 0.515], ["C", 0.6667, 1.0, 0.515], ["C", 0.8333, 0.3333, 0.515], ["C", 0.0, 0.6667, 0.515], ["C", 0.0, 0.1667, 0.515], ["Si", 0.1667, 0.5, 0.4748], ["Si", 0.3333, 0.8333, 0.4748], ["Si", 0.1667, 1.0, 0.4748], ["Si", 0.3333, 0.3333, 0.4748], ["Si", 0.5, 0.6667, 0.4748], ["Si", 0.5, 0.1667, 0.4748], ["Si", 0.6667, 0.5, 0.4748], ["Si", 0.8333, 0.8333, 0.4748], ["Si", 0.6667, 1.0, 0.4748], ["Si", 0.8333, 0.3333, 0.4748], ["Si", 0.0, 0.6667, 0.4748], ["Si", 0.0, 0.1667, 0.4748], ["C", 0.1667, 0.6667, 0.4614], ["C", 0.3333, 0.0, 0.4614], ["C", 0.1667, 0.1667, 0.4614], ["C", 0.3333, 0.5, 0.4614], ["C", 0.5, 0.8333, 0.4614], ["C", 0.5, 0.3333, 0.4614], ["C", 0.6667, 0.6667, 0.4614], ["C", 0.8333, 0.0, 0.4614], ["C", 0.6667, 0.1667, 0.4614], ["C", 0.8333, 0.5, 0.4614], ["C", 0.0, 0.8333, 0.4614], ["C", 0.0, 0.3333, 0.4614], ["Si", 0.1667, 0.6667, 0.4213], ["Si", 0.3333, 0.0, 0.4213], ["Si", 0.1667, 0.1667, 0.4213], ["Si", 0.3333, 0.5, 0.4213], ["Si", 0.5, 0.8333, 0.4213], ["Si", 0.5, 0.3333, 0.4213], ["Si", 0.6667, 0.6667, 0.4213], ["Si", 0.8333, 0.0, 0.4213], ["Si", 0.6667, 0.1667, 0.4213], ["Si", 0.8333, 0.5, 0.4213], ["Si", 0.0, 0.8333, 0.4213], ["Si", 0.0, 0.3333, 0.4213], ["C", 1.0, 0.5, 0.4081], ["C", 0.1667, 0.8333, 0.4081], ["C", 0.0, 0.0, 0.4081], ["C", 0.1667, 0.3333, 0.4081], ["C", 0.3333, 0.6667, 0.4081], ["C", 0.3333, 0.1667, 0.4081], ["C", 0.5, 0.5, 0.4081], ["C", 0.6667, 0.8333, 0.4081], ["C", 0.5, 1.0, 0.4081], ["C", 0.6667, 0.3333, 0.4081], ["C", 0.8333, 0.6667, 0.4081], ["C", 0.8333, 0.1667, 0.4081], ["Si", 1.0, 0.5, 0.3679], ["Si", 0.1667, 0.8333, 0.3679], ["Si", 0.0, 0.0, 0.3679], ["Si", 0.1667, 0.3333, 0.3679], ["Si", 0.3333, 0.6667, 0.3679], ["Si", 0.3333, 0.1667, 0.3679], ["Si", 0.5, 0.5, 0.3679], ["Si", 0.6667, 0.8333, 0.3679], ["Si", 0.5, 1.0, 0.3679], ["Si", 0.6667, 0.3333, 0.3679], ["Si", 0.8333, 0.6667, 0.3679], ["Si", 0.8333, 0.1667, 0.3679], ["C", 0.1667, 0.6667, 0.3545], ["C", 0.3333, 0.0, 0.3545], ["C", 0.1667, 0.1667, 0.3545], ["C", 0.3333, 0.5, 0.3545], ["C", 0.5, 0.8333, 0.3545], ["C", 0.5, 0.3333, 0.3545], ["C", 0.6667, 0.6667, 0.3545], ["C", 0.8333, 0.0, 0.3545], ["C", 0.6667, 0.1667, 0.3545], ["C", 0.8333, 0.5, 0.3545], ["C", 0.0, 0.8333, 0.3545], ["C", 0.0, 0.3333, 0.3545], ["H", 0.1667, 0.6667, 0.3318], ["H", 0.3333, 0.0, 0.3318], ["H", 0.1667, 0.1667, 0.3318], ["H", 0.3333, 0.5, 0.3318], ["H", 0.5, 0.8333, 0.3318], ["H", 0.5, 0.3333, 0.3318], ["H", 0.6667, 0.6667, 0.3318], ["H", 0.8333, 0.0, 0.3318], ["H", 0.6667, 0.1667, 0.3318], ["H", 0.8333, 0.5, 0.3318], ["H", 0.0, 0.8333, 0.3318], ["H", 0.0, 0.3333, 0.3318], ["Si", 0.0018, 0.505, 0.9983], ["Si", 0.1726, 0.8389, 0.0007], ["Si", 0.9983, 0.9962, 0.9993], ["Si", 0.1662, 0.3304, 0.0001], ["Si", 0.3391, 0.6683, 0.0008], ["Si", 0.3379, 0.1714, 0.0008], ["Si", 0.5, 0.4932, 0.9997], ["Si", 0.6598, 0.8309, 0.9996], ["Si", 0.494, 0.9987, 0.0018], ["Si", 0.6684, 0.3331, 0.0025], ["Si", 0.8358, 0.6733, 0.9992], ["Si", 0.8263, 0.1696, 0.9983], ["C", 0.1695, 0.668, 0.0123], ["C", 0.3331, 0.0042, 0.0148], ["C", 0.1655, 0.1641, 0.0129], ["C", 0.3339, 0.498, 0.0127], ["C", 0.4999, 0.8353, 0.0147], ["C", 0.5029, 0.3339, 0.0151], ["C", 0.665, 0.6658, 0.0123], ["C", 0.8309, 0.0014, 0.0109], ["C", 0.6636, 0.164, 0.0144], ["C", 0.8359, 0.5048, 0.0125], ["C", 0.0029, 0.8341, 0.0136], ["C", 0.9985, 0.3345, 0.0114], ["Si", 0.1669, 0.6665, 0.053], ["Si", 0.3332, 0.0011, 0.0541], ["Si", 0.1662, 0.1653, 0.0532], ["Si", 0.3336, 0.4996, 0.0532], ["Si", 0.5002, 0.8338, 0.054], ["Si", 0.5004, 0.3334, 0.0542], ["Si", 0.666, 0.666, 0.0529], ["Si", 0.8326, 0.0006, 0.0525], ["Si", 0.6658, 0.1654, 0.0539], ["Si", 0.8342, 0.5017, 0.0531], ["Si", 0.0008, 0.8334, 0.0534], ["Si", 0.9994, 0.3334, 0.0526], ["C", 0.1667, 0.5, 0.0667], ["C", 0.3333, 0.8333, 0.0667], ["C", 0.1667, 1.0, 0.0667], ["C", 0.3333, 0.3333, 0.0667], ["C", 0.5, 0.6667, 0.0667], ["C", 0.5, 0.1667, 0.0667], ["C", 0.6667, 0.5, 0.0667], ["C", 0.8333, 0.8333, 0.0667], ["C", 0.6667, 1.0, 0.0667], ["C", 0.8333, 0.3333, 0.0667], ["C", 0.0, 0.6667, 0.0667], ["C", 0.0, 0.1667, 0.0667], ["Si", 0.1667, 0.5, 0.1069], ["Si", 0.3333, 0.8333, 0.1069], ["Si", 0.1667, 1.0, 0.1069], ["Si", 0.3333, 0.3333, 0.1069], ["Si", 0.5, 0.6667, 0.1069], ["Si", 0.5, 0.1667, 0.1069], ["Si", 0.6667, 0.5, 0.1069], ["Si", 0.8333, 0.8333, 0.1069], ["Si", 0.6667, 1.0, 0.1069], ["Si", 0.8333, 0.3333, 0.1069], ["Si", 0.0, 0.6667, 0.1069], ["Si", 0.0, 0.1667, 0.1069], ["C", 0.1667, 0.6667, 0.1203], ["C", 0.3333, 0.0, 0.1203], ["C", 0.1667, 0.1667, 0.1203], ["C", 0.3333, 0.5, 0.1203], ["C", 0.5, 0.8333, 0.1203], ["C", 0.5, 0.3333, 0.1203], ["C", 0.6667, 0.6667, 0.1203], ["C", 0.8333, 0.0, 0.1203], ["C", 0.6667, 0.1667, 0.1203], ["C", 0.8333, 0.5, 0.1203], ["C", 0.0, 0.8333, 0.1203], ["C", 0.0, 0.3333, 0.1203], ["Si", 0.1667, 0.6667, 0.1603], ["Si", 0.3333, 0.0, 0.1603], ["Si", 0.1667, 0.1667, 0.1603], ["Si", 0.3333, 0.5, 0.1603], ["Si", 0.5, 0.8333, 0.1603], ["Si", 0.5, 0.3333, 0.1603], ["Si", 0.6667, 0.6667, 0.1603], ["Si", 0.8333, 0.0, 0.1603], ["Si", 0.6667, 0.1667, 0.1603], ["Si", 0.8333, 0.5, 0.1603], ["Si", 0.0, 0.8333, 0.1603], ["Si", 0.0, 0.3333, 0.1603], ["C", 1.0, 0.5, 0.1736], ["C", 0.1667, 0.8333, 0.1736], ["C", 0.0, 0.0, 0.1736], ["C", 0.1667, 0.3333, 0.1736], ["C", 0.3333, 0.6667, 0.1736], ["C", 0.3333, 0.1667, 0.1736], ["C", 0.5, 0.5, 0.1736], ["C", 0.6667, 0.8333, 0.1736], ["C", 0.5, 1.0, 0.1736], ["C", 0.6667, 0.3333, 0.1736], ["C", 0.8333, 0.6667, 0.1736], ["C", 0.8333, 0.1667, 0.1736], ["Si", 1.0, 0.5, 0.2138], ["Si", 0.1667, 0.8333, 0.2138], ["Si", 0.0, 0.0, 0.2138], ["Si", 0.1667, 0.3333, 0.2138], ["Si", 0.3333, 0.6667, 0.2138], ["Si", 0.3333, 0.1667, 0.2138], ["Si", 0.5, 0.5, 0.2138], ["Si", 0.6667, 0.8333, 0.2138], ["Si", 0.5, 1.0, 0.2138], ["Si", 0.6667, 0.3333, 0.2138], ["Si", 0.8333, 0.6667, 0.2138], ["Si", 0.8333, 0.1667, 0.2138], ["C", 0.1667, 0.6667, 0.2271], ["C", 0.3333, 0.0, 0.2271], ["C", 0.1667, 0.1667, 0.2271], ["C", 0.3333, 0.5, 0.2271], ["C", 0.5, 0.8333, 0.2271], ["C", 0.5, 0.3333, 0.2271], ["C", 0.6667, 0.6667, 0.2271], ["C", 0.8333, 0.0, 0.2271], ["C", 0.6667, 0.1667, 0.2271], ["C", 0.8333, 0.5, 0.2271], ["C", 0.0, 0.8333, 0.2271], ["C", 0.0, 0.3333, 0.2271], ["H", 0.1667, 0.6667, 0.2499], ["H", 0.3333, 0.0, 0.2499], ["H", 0.1667, 0.1667, 0.2499], ["H", 0.3333, 0.5, 0.2499], ["H", 0.5, 0.8333, 0.2499], ["H", 0.5, 0.3333, 0.2499], ["H", 0.6667, 0.6667, 0.2499], ["H", 0.8333, 0.0, 0.2499], ["H", 0.6667, 0.1667, 0.2499], ["H", 0.8333, 0.5, 0.2499], ["H", 0.0, 0.8333, 0.2499], ["H", 0.0, 0.3333, 0.2499], ["O", 0.4416, 0.0237, 0.8423], ["B", 0.1692, 0.6005, 0.6269], ["B", 0.4751, 0.1555, 0.6863], ["O", 0.3, 0.6448, 0.6144], ["B", 0.947, 0.962, 0.7219], ["B", 0.7141, 0.2403, 0.9519], ["O", 0.4851, 0.2864, 0.6914], ["O", 0.5084, 0.5075, 0.7125], ["O", 0.3443, 0.5486, 0.7426], ["B", 0.4983, 0.7622, 0.9516], ["B", 0.5985, 0.2871, 0.9119], ["O", 0.0478, 0.7948, 0.6628], ["O", 0.6303, 0.8161, 0.965], ["O", 0.497, 0.0151, 0.6162], ["O", 0.6748, 0.2267, 0.9241], ["O", 0.02, 0.9671, 0.7465], ["O", 0.8634, 0.0261, 0.7205], ["O", 0.8368, 0.6647, 0.6157], ["O", 0.3689, 0.6849, 0.9664], ["B", 0.9026, 0.8366, 0.9507], ["B", 0.1398, 0.3374, 0.94], ["O", 0.1335, 0.5005, 0.8723], ["B", 0.0352, 0.1951, 0.8331], ["B", 0.1697, 0.1064, 0.6282], ["O", 0.2035, 0.8588, 0.9662], ["O", 0.4744, 0.6872, 0.6623], ["O", 0.7883, 0.505, 0.6546], ["O", 0.083, 0.1357, 0.8533], ["B", 0.2714, 0.6165, 0.8705], ["O", 0.0959, 0.2335, 0.9198], ["B", 0.8163, 0.1852, 0.812], ["O", 0.1314, 0.2976, 0.8151], ["O", 0.5625, 0.66, 0.8214], ["O", 0.5499, 0.8517, 0.8428], ["B", 0.9425, 0.9541, 0.9041], ["O", 0.2832, 0.2039, 0.8008], ["B", 0.9736, 0.1906, 0.9028], ["O", 0.982, 0.9679, 0.9649], ["O", 0.4678, 0.9848, 0.9669], ["O", 0.9962, 0.5173, 0.9635], ["B", 0.8803, 0.2458, 0.6419], ["O", 0.0373, 0.0148, 0.6156], ["Si", 0.3628, 0.9006, 0.716], ["Si", 0.5233, 0.9602, 0.8229], ["B", 0.3803, 0.8003, 0.9114], ["O", 0.8785, 0.3072, 0.7951], ["O", 0.4958, 0.4576, 0.9653], ["B", 0.6713, 0.3817, 0.8598], ["O", 0.3894, 0.8873, 0.7492], ["O", 0.166, 0.6661, 0.6517], ["O", 0.601, 0.5468, 0.7822], ["O", 0.8166, 0.6444, 0.7564], ["O", 0.2008, 0.8682, 0.7096], ["O", 0.8418, 0.1742, 0.6164], ["O", 0.7985, 0.1867, 0.9636], ["B", 0.4897, 0.7056, 0.8389], ["B", 0.1851, 0.0587, 0.8041], ["O", 0.7955, 0.2907, 0.6548], ["O", 0.6053, 0.3946, 0.8348], ["B", 0.0436, 0.504, 0.9373], ["O", 0.8462, 0.7052, 0.9648], ["O", 0.2719, 0.0792, 0.8627], ["O", 0.228, 0.9735, 0.8173], ["B", 0.354, 0.8014, 0.7725], ["O", 0.1694, 0.3082, 0.9662], ["B", 0.8852, 0.5888, 0.7405], ["O", 0.2471, 0.658, 0.7716], ["O", 0.1646, 0.1777, 0.6522], ["O", 0.8123, 0.5658, 0.8041], ["B", 0.1102, 0.2603, 0.6416], ["B", 0.5095, 0.549, 0.8022], ["O", 0.8377, 0.2127, 0.7421], ["O", 0.6804, 0.3415, 0.6165], ["O", 0.4877, 0.7809, 0.9233], ["B", 0.7521, 0.4849, 0.8275], ["O", 0.3617, 0.606, 0.8512], ["B", 0.7783, 0.6149, 0.642], ["O", 0.3151, 0.3114, 0.725], ["B", 0.7541, 0.3784, 0.6417], ["B", 0.1218, 0.7623, 0.6439], ["O", 0.9453, 0.6456, 0.7146], ["B", 0.4671, 0.8022, 0.6733], ["B", 0.228, 0.538, 0.7575], ["O", 0.8181, 0.4694, 0.852], ["O", 0.88, 0.839, 0.9226], ["B", 0.2609, 0.3181, 0.8055], ["O", 0.6497, 0.817, 0.6167], ["O", 0.2994, 0.1447, 0.6158], ["O", 0.0608, 0.9712, 0.8895], ["O", 0.9422, 0.2893, 0.8918], ["O", 0.1625, 0.3285, 0.6157], ["O", 0.0042, 0.2716, 0.6553], ["O", 0.8919, 0.1529, 0.8315], ["B", 0.7429, 0.5856, 0.7812], ["O", 0.333, 0.8839, 0.9246], ["O", 0.9616, 0.8941, 0.6994], ["B", 0.3826, 0.4634, 0.7287], ["O", 0.6719, 0.3204, 0.9681], ["O", 0.1515, 0.4687, 0.9347], ["O", 0.0358, 0.5097, 0.6145], ["O", 0.3955, 0.7895, 0.6981], ["O", 0.0978, 0.4135, 0.7577], ["O", 0.4756, 0.1205, 0.6582], ["B", 0.3353, 0.9121, 0.9527], ["B", 0.0235, 0.4389, 0.8915], ["O", 0.3143, 0.7357, 0.887], ["O", 0.6098, 0.3099, 0.8833], ["Si", 0.9258, 0.3542, 0.7625], ["O", 0.4688, 0.0692, 0.708], ["O", 0.0444, 0.9997, 0.7957], ["O", 0.5013, 0.5332, 0.6175], ["O", 0.4213, 0.8586, 0.7975], ["O", 0.3665, 0.1957, 0.9662], ["O", 0.894, 0.0656, 0.7704], ["O", 0.8869, 0.0447, 0.9], ["O", 0.5098, 0.3236, 0.9261], ["Si", 0.038, 0.7962, 0.6975], ["B", 0.1376, 0.0635, 0.8679], ["O", 0.6691, 0.0968, 0.8108], ["B", 0.4619, 0.3253, 0.9529], ["B", 0.4411, 0.3575, 0.7083], ["B", 0.8611, 0.1, 0.744], ["O", 0.365, 0.4558, 0.8], ["O", 0.5361, 0.9321, 0.6593], ["Si", 0.5777, 0.6781, 0.6382], ["B", 0.3167, 0.0274, 0.8409], ["B", 0.5032, 0.0224, 0.645], ["O", 0.9876, 0.513, 0.9119], ["B", 0.9861, 0.0107, 0.771], ["O", 0.7043, 0.6699, 0.6555], ["O", 0.8856, 0.4702, 0.7509], ["O", 0.1558, 0.8223, 0.6169]]}, "definitions": "The barrier for holes is the channel's valence edge less the insulator's, and that for electrons is the insulator's conduction edge less the channel's. By our own rule, the glass's valence edge passes over one filled level for every 20 anions, which in oxides usually puts it 0.2 to 0.7 eV under the highest, and with nitrogen can put it further. Its conduction edge passes over up to as many empty levels that are spread over fewer than ten atoms.", "run_times": ["r²SCAN and HSE06 on the channel's crystal (8 atoms): 8 s on 16 vCPUs (Intel Xeon).", "melt, quench and vibrations of the glass with PET-MAD, 6 runs (130 atoms): 2,673 to 3,858 s each on 4 vCPUs (AMD EPYC).", "r²SCAN relaxation of the glass in the DFT code, 6 runs (130 atoms): 301 to 851 s each on 16 vCPUs (AMD EPYC).", "levels of the glass in the DFT code, once with HSE06 and twice with dielectric-dependent PBE0, 6 runs (130 atoms): 257 to 444 s each on 16 vCPUs (AMD EPYC).", "melt and quench of the insulator on the channel with PET-MAD, 10 runs (300 atoms): 633 to 1,899 s each on 16 vCPUs (AMD EPYC, Intel Xeon).", "r²SCAN relaxation of the stack in the DFT code, 10 runs (396 atoms): 309 to 630 s each on 16 vCPUs (Intel Xeon)."]}